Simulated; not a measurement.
{"formula": "Mg2AgGa3", "space_group": "Pmm2", "property": "relaxed structure and formation energy", "method": {"name": "r²SCAN", "program": "dft", "known_error": "On alloys and other crystals with few anions or none in our tests, it missed measured formation enthalpies by 0.05 eV per atom and volumes by 1.5% on average. Its competing phases and elements may have used any of our builds. Put on one zero, their energies agreed within 0.13 meV per atom in nine of ten, but about one magnetic run in fifty ended in another state."}, "notes": ["A learned potential took the relaxation's first steps, and DFT finished it. No distortion of lower symmetry was looked for, except any that an order of spins or orbitals brings, so the crystal may be unstable against one.", "The hull is built from a list of measured and predicted phases of these elements, in the same method. Most of those were relaxed by a learned potential and then loosely by DFT, which in a few left the potential's cell as it was.", "In our tests the cohesive energies of 22 transition metals missed by 0.4 eV per atom on average, and a compound carries its elements' errors in proportion.", "The states at the Fermi level are averaged over about 0.1 eV.", "A label such as Mg1 counts that element's sites, in the structure's order.", "The formation energy is relative to hcp Mg, fcc Ag and α-Ga.", "Our list of phases has no other structure of this formula, so none was compared."], "structure": {"cell": {"a": 3.136, "b": 4.56, "c": 7.588}, "sites": [["Mg", "1a", 0, 0, 0], ["Mg", "1b", 0, 0.5, 0.485], ["Ag", "1c", 0.5, 0, 0.3257], ["Ga", "1c", 0.5, 0, 0.6658], ["Ga", "1d", 0.5, 0.5, 0.1554], ["Ga", "1d", 0.5, 0.5, 0.8211]], "relaxed_in": "r²SCAN", "before_relaxation": {"source": "a calculated one from the Alexandria database", "space_group": "Pmm2", "cell": {"a": 3.202, "b": 4.512, "c": 7.829}, "sites": [["Mg", "1a", 0, 0, 0], ["Mg", "1b", 0, 0.5, 0.485], ["Ag", "1c", 0.5, 0, 0.3291], ["Ga", "1c", 0.5, 0, 0.6652], ["Ga", "1d", 0.5, 0.5, 0.1536], ["Ga", "1d", 0.5, 0.5, 0.8241]]}}, "values": {"formation_energy_eV_per_atom": -0.117, "energy_above_hull_meV_per_atom": 37, "cohesive_energy_eV_per_atom": 2.59, "band_gap_eV": 0.0, "states_at_fermi_level_per_eV_per_atom": 0.31, "unenhanced_sommerfeld_coefficient_mJ_per_K2_per_mol_of_atoms": 0.74, "density_g_per_cm3": 5.6, "volume_Å3_per_atom": 18.09, "magnetic_order": "none", "dimensions_of_bonding": 3, "is_polar": true, "nearest_neighbours_Å": {"Ga–Ga": 2.54, "Ag–Ga": 2.58, "Mg–Ag": 2.93, "Mg–Ga": 2.95}, "neighbours": {"Mg1": "2 Ag at 2.93 Å, 10 Ga (2 at 2.98, 4 at 3.01 and 4 at 3.08 Å) and 2 Mg at 3.14 Å", "Mg2": "8 Ga (2 at 2.95, 2 at 2.99 and 4 at 3.09 Å), 4 Ag at 3.02 Å and 2 Mg at 3.14 Å", "Ag": "3 Ga (1 at 2.58 and 2 at 2.62 Å), 6 Mg (2 at 2.93 and 4 at 3.02 Å) and 2 Ag at 3.14 Å", "Ga1": "4 Ga (2 at 2.57 and 2 at 3.14 Å), 1 Ag at 2.58 Å and 6 Mg (2 at 2.98 and 4 at 3.09 Å)", "Ga2": "3 Ga (1 at 2.54 and 2 at 3.14 Å), 2 Ag at 2.62 Å and 6 Mg (2 at 2.95 and 4 at 3.01 Å)", "Ga3": "5 Ga (1 at 2.54, 2 at 2.57 and 2 at 3.14 Å) and 6 Mg (2 at 2.99 and 4 at 3.08 Å)"}, "lowest_mixture_of_other_formulas": [{"formula": "Mg2Ga5", "space_group": "I4/mmm", "share_of_atoms": 0.583, "formation_energy_eV_per_atom": -0.137, "structure_is_from": "the Materials Project"}, {"formula": "MgAgGa", "space_group": "P-62m", "share_of_atoms": 0.25, "formation_energy_eV_per_atom": -0.156, "structure_is_by_analogy": true}, {"formula": "MgAg", "space_group": "Pm-3m", "share_of_atoms": 0.167, "formation_energy_eV_per_atom": -0.211, "structure_is_from": "the Materials Project"}], "energy_above_that_mixture_meV_per_atom": 37}, "notes_on_the_results": {"notes": ["The relaxed crystal is itself among the listed phases, one from Alexandria.", "No moments survive from a start with parallel spins."]}, "run_times": {"relaxation_and_ground_state": ["The learned potential PET-MAD, first guess at the structure, which DFT may not use (6 atoms): 12 s on 4 vCPUs (AMD EPYC).", "r²SCAN single point, 3 runs (6 atoms): from 13 s (288 k-points, light settings) to 25 s (800 k-points) on 4 vCPUs (Intel Xeon), summing to 54 s.", "r²SCAN single point (6 atoms, 288 k-points, spin-polarised, light settings): 7 s on 16 vCPUs (AMD EPYC).", "r²SCAN relaxation, 2 runs (6 atoms): 33 s (360 k-points, 7 steps) and 46 s (800 k-points, 6 steps) on 4 vCPUs (Intel Xeon 6975P-C).", "r²SCAN single point with band energies (6 atoms, 420 k-points, bands at 332 k-points): 17 s on 4 vCPUs (AMD EPYC 9R45).", "Together these used 13 vCPU-minutes."]}}